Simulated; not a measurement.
{"formula": "C4H8Cl3GaO", "space_group": "P2_1/m", "property": "electric field gradients and quadrupole couplings", "method": {"name": "r²SCAN+rVV10", "program": "dft", "known_error": "In our tests on 74 crystals, 83 quadrupole couplings of various elements lay typically 10% from the measured ones, and within 25% four times in five, though small ones can be far off."}, "notes": ["The gradients are for atoms at rest. Vzz is the tensor's principal value of largest size. A coupling is the size of eQVzz/h, for the isotope's tabulated quadrupole moment Q (Stone, IAEA, INDC(NDS)-0833, 2021). A site's number counts its element's sites in the structure's order.", "Our tests had no ²H. Where water or a CH₃, NH₃ or NH₄ group turns, a measured coupling is an average, and can be far smaller.", "The remaining notes are on the crystal's structure and ground state.", "In a crystal of molecules, the gap in r²SCAN+rVV10 was typically 35 to 45% narrower than by G₀W₀ in our tests."], "caution": "Some of these results are doubtful; see the notes after them.", "values": {"sites": {"Ga": {"Vzz_1e21_V_per_m2": 6.37, "asymmetry": 0.17, "isotope": "69Ga", "quadrupole_coupling_size_MHz": 26.3, "highest_NQR_line_MHz": 13.2}, "H1": {"Vzz_1e21_V_per_m2": 2.63, "asymmetry": 0.09, "isotope": "2H", "quadrupole_coupling_size_MHz": 0.182, "highest_NQR_line_MHz": 0.14}, "H2": {"Vzz_1e21_V_per_m2": 2.77, "asymmetry": 0.03, "isotope": "2H", "quadrupole_coupling_size_MHz": 0.192, "highest_NQR_line_MHz": 0.145}, "H3": {"Vzz_1e21_V_per_m2": 2.69, "asymmetry": 0.09, "isotope": "2H", "quadrupole_coupling_size_MHz": 0.186, "highest_NQR_line_MHz": 0.143}, "H4": {"Vzz_1e21_V_per_m2": 2.77, "asymmetry": 0.02, "isotope": "2H", "quadrupole_coupling_size_MHz": 0.192, "highest_NQR_line_MHz": 0.144}, "C1": {"Vzz_1e21_V_per_m2": 5.63, "asymmetry": 0.1}, "C2": {"Vzz_1e21_V_per_m2": 1.26, "asymmetry": 0.89}, "O": {"Vzz_1e21_V_per_m2": -18.7, "asymmetry": 0.5, "isotope": "17O", "quadrupole_coupling_size_MHz": 11.6, "highest_NQR_line_MHz": 3.31}, "Cl1": {"Vzz_1e21_V_per_m2": 18.3, "asymmetry": 0.1, "Vzz_axis": "towards a neighbouring Ga", "isotope": "35Cl", "quadrupole_coupling_size_MHz": 36.1, "highest_NQR_line_MHz": 18.1}, "Cl2": {"Vzz_1e21_V_per_m2": 18.3, "asymmetry": 0.05, "Vzz_axis": "towards a neighbouring Ga", "isotope": "35Cl", "quadrupole_coupling_size_MHz": 36.1, "highest_NQR_line_MHz": 18.1}}}, "structure": {"cell": {"a": 6.02, "b": 10.485, "c": 6.862, "beta": 103.81}, "sites": [["Ga", "2e", 0.0784, 0.25, 0.4037], ["H", "4f", 0.1992, 0.1223, 0.8379], ["H", "4f", 0.2841, 0.64, 0.0814], ["H", "4f", 0.3819, 0.0579, 0.6911], ["H", "4f", 0.5416, 0.1379, 0.0928], ["C", "4f", 0.3534, 0.1379, 0.7834], ["C", "4f", 0.4419, 0.6761, 0.0507], ["O", "2e", 0.314, 0.25, 0.6514], ["Cl", "2e", 0.7618, 0.25, 0.4969], ["Cl", "4f", 0.146, 0.0778, 0.2576]], "relaxed_in": "r²SCAN+rVV10", "starting_structure": "a measured one from the Crystallography Open Database"}, "ground_state": {"method": "r²SCAN+rVV10", "program": "dft", "energy_above_hull_meV_per_atom": 76, "magnetic_order": "none"}, "notes_on_the_results": {"notes": ["By Löwdin's projections, Cl1's p orbital along the axis of Vzz holds 1.61 electrons, and the two across it 1.91 each on average; Cl2's p orbital along the axis of Vzz holds 1.62 electrons, and the two across it 1.92 each on average. These counts move charge from anions to cations, so they compare only between sites with like neighbours, and to about 0.03 electron. In our tests such counts followed large changes of a gradient, but not always those of about 10%.", "Where the asymmetry is near 1, Vzz's sign and axis say little.", "The remaining notes are on the crystal's structure and ground state.", "The crystal's relaxation moved far from the starting structure.", "Its volume ends 7% smaller and its cell's c ends 6% shorter than in the measured structure from which it began. The calculation leaves out thermal and zero-point expansion."]}, "run_times": {"this_property": ["r²SCAN+rVV10 single point with electric field gradients (34 atoms, 90 k-points): 6 s on 16 vCPUs (AMD EPYC).", "r²SCAN+rVV10 single point (34 atoms, 90 k-points): 32 s on 16 vCPUs (Intel Xeon).", "Together these used 10 vCPU-minutes."]}}